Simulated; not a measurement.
{"formula": "C34H31NO2", "space_group": "P1", "property": "effective masses", "method": {"name": "r²SCAN+rVV10 without spin–orbit coupling or phonons, as the bare bands' conductivity masses, averaged over each edge's carriers at 300 K", "program": "The DFT code and BoltzTraP2 26.3.1"}, "notes": ["A carrier's mass is the harmonic mean over directions.", "The distance to the next band is the least at one k-point, among the states within 0.1 eV of the edge.", "A density-of-states mass gives the effective density of states at 300 K, and can lie under the conductivity mass where a band isn't parabolic.", "Values are capped at 50 mₑ. A heavier mass is only rough, and the interpolation's noise can make it far too light.", "Coordinates of k are in the reciprocal axes of the conventional cell.", "The remaining notes are on the crystal's structure and ground state.", "In a crystal of molecules, the gap in r²SCAN+rVV10 was typically 35 to 45% narrower than by G₀W₀ in our tests."], "caution": "Some of these results are doubtful; see the notes after them.", "structure": {"cell": {"a": 5.777, "b": 9.211, "c": 11.716, "alpha": 102.93, "beta": 92.52, "gamma": 99.7}, "sites": [["C", "1a", 0, 0, 0], ["C", "1a", -0.0093, 0.0761, 0.3758], ["C", "1a", -0.0019, 0.7512, 0.6486], ["C", "1a", 0.0433, 0.9813, 0.1127], ["C", "1a", 0.0937, 0.6499, 0.8142], ["C", "1a", 0.107, 0.37, 0.5181], ["C", "1a", 0.1618, 0.7355, 0.7333], ["C", "1a", 0.203, 0.1228, 0.4459], ["C", "1a", 0.2609, 0.2691, 0.5168], ["C", "1a", 0.3812, 0.1037, 0.7499], ["C", "1a", 0.3858, 0.424, 0.2727], ["C", "1a", 0.4442, 0.5777, 0.3254], ["C", "1a", 0.4605, 0.2446, 0.826], ["C", "1a", 0.5268, 0.3598, 0.1902], ["C", "1a", 0.5286, 0.0391, 0.6708], ["C", "1a", 0.588, 0.9084, 0.0067], ["C", "1a", 0.6314, 0.8894, 0.1203], ["C", "1a", 0.6485, 0.6613, 0.2966], ["C", "1a", 0.6876, 0.3227, 0.823], ["C", "1a", 0.6956, 0.5981, 0.7277], ["C", "1a", 0.7268, 0.4503, 0.1648], ["C", "1a", 0.7213, 0.8281, 0.3537], ["C", "1a", 0.7579, 0.1145, 0.6698], ["C", "1a", 0.7715, 0.963, 0.9461], ["C", "1a", 0.7637, 0.6814, 0.6459], ["C", "1a", 0.7742, 0.4827, 0.897], ["C", "1a", 0.8366, 0.255, 0.7458], ["C", "1a", 0.8375, 0.1787, 0.377], ["C", "1a", 0.8603, 0.9252, 0.1741], ["C", "1a", 0.8598, 0.5814, 0.8128], ["C", "1a", 0.8858, 0.3864, 0.0768], ["C", "1a", 0.895, 0.3245, 0.4477], ["C", "1a", 0.9231, 0.9151, 0.2999], ["C", "1a", 0.967, 0.4849, 0.9921], ["H", "1a", 0.043, 0.3711, 0.125], ["H", "1a", 0.0291, 0.6023, 0.0412], ["H", "1a", 0.0528, 0.8159, 0.5843], ["H", "1a", 0.0602, 0.7386, 0.2593], ["H", "1a", 0.1182, 0.4467, 0.9502], ["H", "1a", 0.1446, 0.0446, 0.9542], ["H", "1a", 0.1503, 0.4837, 0.5736], ["H", "1a", 0.2209, 0.0106, 0.1552], ["H", "1a", 0.2267, 0.6358, 0.8769], ["H", "1a", 0.2024, 0.0457, 0.7515], ["H", "1a", 0.2305, 0.3556, 0.2951], ["H", "1a", 0.3227, 0.0442, 0.4453], ["H", "1a", 0.345, 0.7884, 0.7366], ["H", "1a", 0.3334, 0.6325, 0.3873], ["H", "1a", 0.345, 0.2955, 0.8868], ["H", "1a", 0.427, 0.3027, 0.5709], ["H", "1a", 0.4091, 0.8799, 0.966], ["H", "1a", 0.4652, 0.931, 0.6094], ["H", "1a", 0.4835, 0.2411, 0.1448], ["H", "1a", 0.4846, 0.8475, 0.1661], ["H", "1a", 0.5133, 0.5438, 0.7259], ["H", "1a", 0.5656, 0.8814, 0.3553], ["H", "1a", 0.6296, 0.6351, 0.9981], ["H", "1a", 0.634, 0.6903, 0.5791], ["H", "1a", 0.6725, 0.1447, 0.3219], ["H", "1a", 0.737, 0.9776, 0.858], ["H", "1a", 0.782, 0.8404, 0.4459], ["H", "1a", 0.7993, 0.2732, 0.0284], ["H", "1a", 0.7742, 0.4029, 0.4477], ["H", "1a", 0.8751, 0.0666, 0.6082], ["H", "1a", 1.0134, 0.3148, 0.7416], ["O", "1a", 0.1236, 0.8434, 0.3026], ["O", "1a", 0.575, 0.5333, 0.9508], ["N", "1a", 0.7878, 0.5971, 0.2197]], "relaxed_in": "r²SCAN+rVV10", "starting_structure": "a measured one from the Crystallography Open Database"}, "values": {"electron_mass_mₑ": 8.9, "electron_masses_by_direction_mₑ": {"at 2° from a": 3.2, "at 13° from b": "over 50", "at 10° from the normal to the ab plane": "over 50"}, "electron_density_of_states_mass_mₑ": 6.8, "effective_density_of_conduction_states_at_300_K_per_cm3": 4.5e+20, "conduction_bottom_at": "zone-boundary point k = (0.5, −0.5, 0.5)", "distance_to_the_next_conduction_band_eV": 0.16, "hole_mass_mₑ": 11, "hole_masses_by_direction_mₑ": {"at 9° from [011]": 7.0, "at 6° from [01−1]": 11, "at 4° from the normal to the bc plane": 24}, "hole_density_of_states_mass_mₑ": 9.6, "effective_density_of_valence_states_at_300_K_per_cm3": 7.5e+20, "valence_top_at": "near k = (−0.37, 0.03, 0.43)", "distance_to_the_next_valence_band_eV": 0.01}, "ground_state": {"method": "r²SCAN+rVV10", "program": "dft", "energy_above_hull_meV_per_atom": 160, "magnetic_order": "none"}, "notes_on_the_results": {"notes": ["Electrons, whose edge lies at the zone-boundary point k = (0.5, −0.5, 0.5): 3.25 mₑ at 2° from a, 51 at 13° from b and 100 at 10° from the normal to the ab plane, with a harmonic mean of 8.91. Their density-of-states mass, with all bands and valleys, is 6.84 mₑ. At the edge's own wavevector, the next band lies 0.28 eV higher. Among the states within 0.1 eV of the edge, that vertical distance falls to about 0.16 eV.", "HSE06 puts the valence top at zone-boundary point k = (0.5, 0, −0.5), so the holes' masses may differ from these."], "on_the_method": {"known_error": "We have no test on crystals of molecules or on bands as narrow as its electrons' and holes', whose masses depend strongly on the functional, and whose real carriers often hop as small polarons."}}, "run_times": {"this_property": ["r²SCAN+rVV10 single point with band energies, 5 runs (68 atoms, 20 k-points): from 13 s (bands at 1 k-point) to 1.9 min (bands at 320 k-points) on 16 vCPUs, summing to 5.7 min.", "BoltzTraP2, band interpolation and Boltzmann transport (68 atoms, 12 bands, 300 irreducible k-points): 4 s on 4 vCPUs (AMD EPYC).", "Together these used 92 vCPU-minutes."]}}